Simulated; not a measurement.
{"title": "Cl* + H* → HCl(g), at two neighbouring top atoms (Si–Cl and Si–H) on otherwise H-covered Si(111)", "sort": "recombinative desorption", "process": "epitaxy on Si from the vapour, or its doping, pretreatment or contamination", "equation": "Cl* + H* → HCl(g)", "surface": "H-covered Si(111): unreconstructed. Each dangling bond bears H, except at the reacting site. The site is two neighbouring top atoms (Si and Si), of which the first bears Cl and the second H. In the equation, * marks a group on the surface.", "series": [{"series": "recombinative desorption, as the face changes (reaction: Cl* + H* → HCl(g); crystal: Si; cover of the other sites: H)", "what_changes": "the face", "here": "(111), at two neighbouring top atoms (Si–Cl and Si–H)"}, {"series": "recombinative desorption, as the reaction changes (crystal: Si; face: (111); cover of the other sites: H; site: two neighbouring top atoms)", "what_changes": "the reaction", "here": "Cl* + H* → HCl(g), at two neighbouring top atoms (Si–Cl and Si–H)"}, {"series": "recombinative desorption, as the crystal changes (reaction: Cl* + H* → HCl(g); face: (111); cover of the other sites: H; site: two neighbouring top atoms)", "what_changes": "the crystal", "here": "Si, at two neighbouring top atoms (Si–Cl and Si–H)"}, {"series": "recombinative desorption, as the site's atoms change (reaction: Cl* + H* → HCl(g); crystal: Si; face: (111); cover of the other sites: H; site: two neighbouring top atoms)", "what_changes": "the site's atoms", "here": "at two neighbouring top atoms (Si–Cl and Si–H)"}], "method": {"slab": "The slab has 8 atomic layers, and was built at the bulk's r²SCAN+rVV10 lattice constants. Its lowest two layers are held, as is the underside's ending of H. The top's reconstruction and cover were chosen, and weren't tested against others. For this record DFT relaxed all but the 27 held atoms of the slab's 90 (Si₇₂H₁₇Cl), in a periodic cell of 11.53 by 11.53 Å at 120° (1.15 nm²) that is 30 Å high.", "dft": "Plane-wave PAW DFT in our DFT code, with a cutoff of 510 eV (around which the plane waves fade out), a 2×2 mesh of k-points shifted from Γ by 0.5 and 0.5 of a step, Gaussian smearing of 0.02 eV and a dipole correction. Each gas is one molecule in a box, at the same cutoff. Structures were converged on r²SCAN+rVV10's own forces, to 0.03 eV/Å unless a doubt says otherwise, by our optimiser, in which a learned potential only chooses the next point. Each energy is then a single point with a search for lower electronic states, magnetic ones included. The values in HSE06-D3(BJ), rev-vdW-DF2 and RPBE are such single points on r²SCAN+rVV10's structures, and not those methods' own minima or saddles. RPBE has no dispersion term, so can put a state that dispersion binds, as it does a large adsorbed molecule, far too high.", "search": "Paths were searched with the potential PET-MAD (PET-MAD-S 1.6, learned from r²SCAN without spin), with D3(BJ) added. From 1 choice of reacting atoms it relaxed 283 poses with the bonds half made, tried to climb from 1 of them to saddles, and drove the bonds from 30 other starts, and found 29 paths, repeats included. 2 of the lowest paths were then tried in DFT. The record gives one that runs downhill from the gas if there is one, and otherwise the lowest, preferring those without side reactions. Each saddle has a negative curvature in DFT, and was followed down on both sides. A lower path, or another reaction altogether, may exist.", "zero_point_terms": "They are harmonic, from the vibrations of 9 atoms at and around the reacting bonds, with all the others held. Each is for r²SCAN+rVV10's own states, and needn't suit a method whose value is between others."}, "known_errors": ["This sort of step missed our check against measurements. Against 6 measured barriers to the desorption of H₂ from Si, Ge and diamond, and of HCl and HBr from Ge, with zero-point terms added and the lowest of our mechanisms for each, r²SCAN+rVV10 was off by 0.33 eV on average (15% of their mean size), and too high in 4. On the same structures the error was 0.34 eV (15%) in HSE06-D3(BJ), 0.43 eV (19%) in rev-vdW-DF2, 0.49 eV (21%) in RPBE. Of 8 differences over 0.3 eV between those cases, r²SCAN+rVV10 had the right sign in 8, and was off by 0.63 eV (39%) on average. Most of the references rest on desorption peaks with an assumed prefactor, and are uncertain by about 15%. The largest misses, on diamond, are each for one mechanism. ", "In 94 random steps of this kind, a second search with two to four times the tries found a path more than 0.1 eV lower, or one with no barrier, in 6, where barriers averaged 1.0 eV. Six slower ones hadn't ended, and neither search can find a mechanism that wasn't among its routes.", "On our structures, mostly of non-metals, VASP's single points repeated 133 of r²SCAN+rVV10's barriers to 0.008 eV on average (1% of their mean size), and 159 reaction energies to 0.012 eV (1%). A finer k-mesh moved such values by under 0.01 eV on average (under 1%), and by 0.17 eV at most.", "Energies are electronic ones, extrapolated to no smearing, with no zero-point, thermal or entropy terms and no spin–orbit coupling. They hold for this slab and coverage, and the slab's size wasn't varied for this case."], "doubts": ["Some of these results are doubtful; see the notes after them."], "reacting_bonds": {"site_and_mechanism": "the two groups join and leave", "bonds_to_form": ["Cl90–H89"], "bonds_to_break": ["Si1–H89"], "bonds_free_to_break_or_stay": ["Si5–Cl90"]}, "outcome": "One saddle was found on the path. The path's largest rise is from the surface before the step to the products apart.", "values": [{"quantity": "barrier", "definition": "The energy of the saddle less that of the surface before the step.", "eV": {"r²SCAN+rVV10": 3.16, "HSE06-D3(BJ)": 3.1, "rev-vdW-DF2": 2.89, "RPBE": 2.9}, "agreement": "The slab's 3 methods with dispersion span 0.27 eV, or 9% of r²SCAN+rVV10's value.", "zero_point_term_to_add_eV": {"r²SCAN+rVV10": -0.05}}, {"quantity": "reverse barrier", "definition": "The energy of the saddle less that of the path's end.", "eV": {"r²SCAN+rVV10": 0.03, "HSE06-D3(BJ)": 0.03, "rev-vdW-DF2": 0.03, "RPBE": 0.02}, "agreement": "The slab's 3 methods with dispersion span 0.00 eV.", "zero_point_term_to_add_eV": {"r²SCAN+rVV10": -0.01}}, {"quantity": "largest rise", "definition": "Each method's own largest rise from one state to a later one, between the reactants and the products, among the states that it calculated. In r²SCAN+rVV10 it's from the surface before the step to the products apart.", "eV": {"r²SCAN+rVV10": 3.2, "HSE06-D3(BJ)": 3.18, "rev-vdW-DF2": 3.17, "RPBE": 2.9}, "agreement": "The slab's 3 methods with dispersion span 0.03 eV, or 1% of r²SCAN+rVV10's value.", "zero_point_term_to_add_eV": {"r²SCAN+rVV10": -0.08}}, {"quantity": "reaction energy", "definition": "The energy of the products apart less that of the surface before the step. It's negative where the step releases energy. The surface after is the lowest of 3 relaxed forms.", "eV": {"r²SCAN+rVV10": 3.2, "HSE06-D3(BJ)": 3.18, "rev-vdW-DF2": 3.17, "RPBE": 2.77}, "agreement": "The slab's 3 methods with dispersion agree on the sign, and span 0.03 eV, or 1% of r²SCAN+rVV10's value. RPBE, without dispersion, has the same sign as r²SCAN+rVV10.", "zero_point_term_to_add_eV": {"r²SCAN+rVV10": -0.08}}, {"quantity": "reaction energy before anything leaves", "definition": "The energy of the path's end less that of the surface before the step.", "eV": {"r²SCAN+rVV10": 3.13, "HSE06-D3(BJ)": 3.07, "rev-vdW-DF2": 2.86, "RPBE": 2.88}, "agreement": "The slab's 3 methods with dispersion agree on the sign, and span 0.27 eV, or 9% of r²SCAN+rVV10's value. RPBE, without dispersion, has the same sign as r²SCAN+rVV10.", "zero_point_term_to_add_eV": {"r²SCAN+rVV10": -0.04}}, {"quantity": "desorption energy of what leaves", "definition": "The energy of the products apart less that of the path's end. It includes the surface's relaxation afterwards, and no barrier to it was searched for.", "eV": {"r²SCAN+rVV10": 0.07, "HSE06-D3(BJ)": 0.11, "rev-vdW-DF2": 0.32, "RPBE": -0.11}, "agreement": "The slab's 3 methods with dispersion agree on the sign, and span 0.25 eV. RPBE, without dispersion, has the opposite sign to r²SCAN+rVV10.", "zero_point_term_to_add_eV": {"r²SCAN+rVV10": -0.04}}], "rate_constants": {"about": "log₁₀ of rates in s⁻¹ over one saddle at one site, by harmonic transition-state theory. Each takes its method's energies, and r²SCAN+rVV10's quantum vibrations of the atoms that the zero-point terms cover, with those under 50 cm⁻¹ raised to that. The spread is that of the methods with dispersion. It isn't the whole error, since tunnelling, other paths, anharmonic motion and the other atoms' entropy are left out. None is given where a barrier is too low for the theory, or from a molecule that the method binds by under 3kT. They haven't been checked against measurements, and aren't rates of growth or etching.", "tables": [{"of": "From the surface before the step over the saddle.", "rates": [{"celsius": 400, "log10_per_second": {"r²SCAN+rVV10": -9.2, "HSE06-D3(BJ)": -8.8, "rev-vdW-DF2": -7.2, "RPBE": -7.3}, "spread_in_decades": 2.0}, {"celsius": 600, "log10_per_second": {"r²SCAN+rVV10": -3.8, "HSE06-D3(BJ)": -3.4, "rev-vdW-DF2": -2.2, "RPBE": -2.3}, "spread_in_decades": 1.6}, {"celsius": 800, "log10_per_second": {"r²SCAN+rVV10": -0.4, "HSE06-D3(BJ)": -0.1, "rev-vdW-DF2": 0.9, "RPBE": 0.9}, "spread_in_decades": 1.3}, {"celsius": 1000, "log10_per_second": {"r²SCAN+rVV10": 2.0, "HSE06-D3(BJ)": 2.2, "rev-vdW-DF2": 3.1, "RPBE": 3.0}, "spread_in_decades": 1.1}]}]}, "notes": ["Where two minima follow each other on the path, the saddle between them wasn't located. They can differ in conformation or in bonding."], "states": {"about": "All of these are r²SCAN+rVV10's, unless a key names another method. An atom's number is its place in the cell, and a bonded neighbour is any atom within about 1.3 times the sum of the covalent radii, which at a saddle can be a mere contact. Energies count from the surface before the step, with any arriving gas far away. An imaginary wavenumber is from DFT's curvature along a direction that the optimiser's model gave, so its size is a lower limit. Stiff vibrations are the harmonic ones above 1300 cm⁻¹, of the atoms around the reacting bonds alone. Bader's charges are left out where their basins were doubtful, and on a slab with covalent bonds between like atoms, where their signs can mislead. Löwdin's are on another scale, and are too positive by the electrons that their orbitals miss, as their mean shows. Atoms' moments are Hirshfeld's. A slab's gap and edges are those of the whole thin slab at its k-points, surface states and underside included, so they aren't the material's own. Those points omit Γ, so they can overstate even the slab's gap, and serve only to compare states. Where a molecule has no bound empty level, its LUMO is a state of its box. The dipole is the whole cell's, and is positive where its positive end is on top.", "in_order": [{"state": "the surface before the step", "is": "a minimum", "energy_eV": 0.0, "lengths_Å": {"Cl90–H89": 3.88, "Si1–H89": 1.49, "Si5–Cl90": 2.09}, "stiff_vibrations_per_cm": [2153], "bonded_neighbours_Å": {"Si1": "H89 1.49, Si13 2.35, Si10 2.35, Si14 2.35", "Si5": "Cl90 2.09, Si14 2.35, Si18 2.35, Si17 2.35", "H89": "Si1 1.49", "Cl90": "Si5 2.09"}, "loewdin_charges_e": {"Si1": 0.16, "Si5": 0.38, "H89": -0.04, "Cl90": -0.25, "mean of all atoms": 0.04}, "gap_eV": {"r²SCAN+rVV10": 1.25, "HSE06-D3(BJ)": 1.67}, "band_edges_from_the_vacuum_eV": {"r²SCAN+rVV10": {"highest_filled": -5.2, "lowest_empty": -3.94}, "HSE06-D3(BJ)": {"highest_filled": -5.44, "lowest_empty": -3.77}}, "dipole_e_Å": -0.14}, {"state": "the path's start", "is": "a minimum", "energy_eV": 0.0, "lengths_Å": {"Cl90–H89": 3.88, "Si1–H89": 1.49, "Si5–Cl90": 2.09}}, {"state": "the saddle", "is": "a saddle", "energy_eV": 3.16, "lengths_Å": {"Cl90–H89": 1.29, "Si1–H89": 4.59, "Si5–Cl90": 2.65}, "angles_deg": {"Si1–H89–Cl90": 70, "Si5–Cl90–H89": 93}, "imaginary_wavenumber_per_cm": 197, "stiff_vibrations_per_cm": [2833], "bonded_neighbours_Å": {"Si1": "Si14 2.36, Si13 2.37, Si10 2.37", "Si5": "Si14 2.33, Si18 2.33, Si17 2.34, Cl90 2.65", "H89": "Cl90 1.29", "Cl90": "H89 1.29, Si5 2.65"}, "loewdin_charges_e": {"Si1": -0.22, "Si5": 0.27, "H89": 0.29, "Cl90": 0.0, "mean of all atoms": 0.04}, "gap_eV": {"r²SCAN+rVV10": 0.86, "HSE06-D3(BJ)": 1.23}, "dipole_e_Å": 0.14}, {"state": "intermediate 1", "is": "a minimum", "energy_eV": 3.14, "lengths_Å": {"Cl90–H89": 1.3, "Si1–H89": 5.24, "Si5–Cl90": 2.63}}, {"state": "the path's end", "is": "a minimum", "energy_eV": 3.13, "lengths_Å": {"Cl90–H89": 1.3, "Si1–H89": 5.7, "Si5–Cl90": 2.62}, "stiff_vibrations_per_cm": [2747], "bonded_neighbours_Å": {"Si1": "Si14 2.37, Si13 2.37, Si10 2.38", "Si5": "Si14 2.33, Si17 2.33, Si18 2.33, Cl90 2.62", "H89": "Cl90 1.30", "Cl90": "H89 1.30, Si5 2.62"}, "loewdin_charges_e": {"Si1": -0.22, "Si5": 0.27, "H89": 0.28, "Cl90": 0.01, "mean of all atoms": 0.04}, "gap_eV": {"r²SCAN+rVV10": 0.89, "HSE06-D3(BJ)": 1.27}, "dipole_e_Å": 0.13}, {"state": "the surface after the step", "is": "a minimum", "bonded_neighbours_Å": {"Si1": "Si10 2.33, Si14 2.33, Si13 2.33", "Si5": "Si18 2.33, Si14 2.33, Si17 2.33"}, "loewdin_charges_e": {"Si1": 0.03, "Si5": 0.03, "mean of all atoms": 0.04}, "moments_muB": {"cell": 0.0, "Si1": -0.58, "Si5": 0.58}, "gap_eV": {"r²SCAN+rVV10": 1.05, "HSE06-D3(BJ)": 1.42}, "band_edges_from_the_vacuum_eV": {"r²SCAN+rVV10": {"highest_filled": -5.02, "lowest_empty": -3.98}, "HSE06-D3(BJ)": {"highest_filled": -5.24, "lowest_empty": -3.82}}, "dipole_e_Å": -0.02}, {"state": "the leaving gas", "is": "a molecule of HCl", "lengths_Å": {"Cl90–H89": 1.28}, "stiff_vibrations_per_cm": [2972], "bonded_neighbours_Å": {"H89": "Cl90 1.28", "Cl90": "H89 1.28"}, "loewdin_charges_e": {"H89": 0.28, "Cl90": -0.19, "mean of all atoms": 0.05}, "homo_lumo_gap_eV": {"r²SCAN+rVV10": 7.77, "HSE06-D3(BJ)": 8.28}}]}, "structures": {"about": "Positions in Å of the reacting groups and the atoms that hold them, with the vacuum along +z. The slab is periodic in its plane, so two bonded atoms may be printed a cell apart. The minima and saddles are r²SCAN+rVV10's.", "the path's start": "Si1 0.00 2.22 17.67; Si5 1.92 5.55 17.62; Si10 0.00 0.00 16.91; Si13 -1.92 3.33 16.91; Si14 1.92 3.32 16.90; Si17 -0.01 6.66 16.90; Si18 3.85 6.66 16.90; H89 0.01 2.22 19.17; Cl90 1.92 5.55 19.71", "the saddle": "Si1 -0.02 2.20 18.07; Si5 1.93 5.49 17.28; Si10 0.01 0.11 16.95; Si13 -1.81 3.25 16.94; Si14 1.81 3.19 16.95; Si17 -0.04 6.66 16.84; Si18 3.90 6.68 16.88; H89 0.65 6.38 19.85; Cl90 1.74 5.69 19.92", "the path's end": "Si1 -0.02 2.20 18.08; Si5 1.93 5.49 17.28; Si10 0.01 0.10 16.97; Si13 -1.82 3.25 16.94; Si14 1.81 3.19 16.96; Si17 -0.05 6.66 16.87; Si18 3.90 6.67 16.83; H89 2.67 6.93 19.75; Cl90 2.06 5.80 19.88"}, "notes_on_the_results": {"doubts": ["At the saddle none of the step's own bonds is clearly forming or breaking: each is either well beyond a bond's length or little changed by the unstable mode, in which H89 moves most. So it's either a very loose saddle or that of another motion on the way, such as a group's turning. Values that rest on it are this path's, and a better path may lie lower."]}, "run_times": ["relaxations with the learned potential PET-MAD and D3(BJ) (90 atoms): 19 s on 8 vCPUs (Intel Xeon).", "search for the step's paths with the learned potential PET-MAD and D3(BJ), 2 runs (90 atoms): 1,802 to 2,571 s each on 16 vCPUs (AMD EPYC).", "r²SCAN+rVV10 relaxation in our DFT code, with the learned potential PET-MAD choosing the steps, 7 runs (88 to 90 atoms): 46 to 343 s each on 16 vCPUs (AMD EPYC, Intel Xeon).", "r²SCAN+rVV10 single point in our DFT code, with a search for lower electronic states, 12 runs (88 to 90 atoms): 90 to 303 s each on 16 vCPUs (AMD EPYC, Intel Xeon).", "r²SCAN+rVV10 search for saddles and their ends in our DFT code, with the learned potential PET-MAD choosing the steps, 2 runs (90 atoms): 8,179 to 24,194 s each on 16 vCPUs (AMD EPYC).", "search for the lowest product with the learned potential PET-MAD and D3(BJ) (90 atoms): 64 s on 16 vCPUs (AMD EPYC).", "r²SCAN+rVV10 relaxation of a molecule in our DFT code, with the learned potential PET-MAD choosing the steps, 2 runs (2 atoms): 12 to 89 s each on 8 vCPUs (AMD EPYC, Intel Xeon).", "r²SCAN+rVV10 single point of a molecule in our DFT code, with a search for lower electronic states, 2 runs (2 atoms): 16 to 36 s each on 8 vCPUs (AMD EPYC, Intel Xeon).", "rev-vdW-DF2 single point of a molecule in our DFT code, with a search for lower electronic states, 2 runs (2 atoms): 12 to 14 s each on 8 vCPUs (AMD EPYC).", "RPBE single point of a molecule in our DFT code, with a search for lower electronic states, 2 runs (2 atoms): 7 to 8 s each on 8 vCPUs (AMD EPYC).", "HSE06-D3(BJ) single point of a molecule in our DFT code, with a search for lower electronic states, 2 runs (2 atoms): 11 to 15 s each on 8 vCPUs (AMD EPYC).", "rev-vdW-DF2 single point in our DFT code, with a search for lower electronic states, 2 runs (88 to 90 atoms): 65 to 79 s each on 16 vCPUs (AMD EPYC, Intel Xeon).", "RPBE single point in our DFT code, with a search for lower electronic states, 2 runs (88 to 90 atoms): 31 to 64 s each on 16 vCPUs (AMD EPYC).", "HSE06-D3(BJ) single point in our DFT code, with a search for lower electronic states, 2 runs (88 to 90 atoms): 13 to 14 s each on one H200.", "r²SCAN+rVV10 force constants by finite differences in our DFT code, 5 runs (88 to 90 atoms): 332 to 2,243 s each on 16 vCPUs (AMD EPYC, Intel Xeon).", "r²SCAN+rVV10 force constants by finite differences in our DFT code, 2 runs (2 atoms): 22 to 26 s each on 8 vCPUs (AMD EPYC).", "rev-vdW-DF2 single points on 3 structures in our DFT code, with a search for lower electronic states (90 atoms): 615 s on 16 vCPUs (Intel Xeon).", "RPBE single points on 3 structures in our DFT code, with a search for lower electronic states (90 atoms): 699 s on 16 vCPUs (Intel Xeon).", "HSE06-D3(BJ) single points on 3 structures in our DFT code, with a search for lower electronic states (90 atoms): 1,053 s on 16 vCPUs (Intel Xeon 6975P-C)."]}